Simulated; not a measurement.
{"formula": "Sm2Mo2O7", "space_group": "I4_1/a", "property": "magnetic ground state among collinear orders", "method": {"name": "r²SCAN+U (U = 2.7 eV on Mo)", "program": "our DFT code", "known_error": "On oxides and halides with a U in our tests, it told rightly whether a magnet has a net moment or is an antiferromagnet in 158 of 184, missed measured ordered moments by 0.3 μB on average, and gave an order to 10 of 11 that really have none. Its competing phases and elements may have used one too. Put on one zero, their energies agreed within 0.13 meV per atom in nine of ten, but about one magnetic run in fifty ended in another state."}, "notes": ["The moments are spins alone, and a site's is that within a sphere whose radius is about 0.4 of its atom's shortest bond. That holds only a third to three quarters of a 4d or 5d ion's spin.", "Sm is calculated as trivalent, with its 4f electrons held in the core, so their moment and levels are left out. Its PAW file is pslibrary's, regenerated with an added f projector that was set by agreement with VASP.", "Sm's empty 4f level may really lie below the conduction band, and narrow the gap.", "The gap in r²SCAN+U may be too narrow, but a U on Mo or W can also open a gap in a crystal that is really a metal.", "With a U, an order of the d orbitals can distort a crystal far more than it really does."], "caution": "Some of these results are doubtful; see the notes after them.", "values": {"magnetic_order_without_4f_moments": "ferromagnetic", "kind_of_order_is_decided_in_this_method": true, "net_moment_without_4f_moments_μB_per_formula_unit": 4.0, "magnetisation_without_4f_moments_T": 0.33, "site_moments_without_4f_moments_μB": {"Mo": 1.17}, "list_of_orders": [{"order": "parallel spins", "energy_meV_per_magnetic_atom": 0}, {"order": "spins opposed in 1/4 of the Mo–Mo pairs at 3.69 Å and half at 6.39 Å", "energy_meV_per_magnetic_atom": 15.0}, {"order": "spins opposed in 1/3 of the Mo–Mo pairs at 3.69 Å and 2/3 at 6.39 Å", "energy_meV_per_magnetic_atom": 19.0}, {"order": "spins opposed in 2/3 of the Mo–Mo pairs at 3.69 Å and 1/3 at 6.39 Å", "energy_meV_per_magnetic_atom": 38}]}, "structure": {"origin_choice": 2, "cell": {"a": 7.381, "c": 10.414}, "sites": [["Sm", "8c", 0, 0, 0], ["Mo", "8d", 0, 0, 0.5], ["O", "4a", 0, 0.25, 0.125], ["O", "8e", 0, 0.25, 0.4164], ["O", "16f", 0.2081, 0.0383, 0.6322]], "relaxed_in": "r²SCAN+U (U = 2.7 eV on Mo)", "starting_structure": "a calculated one from the Materials Project"}, "measured": ["The measured magnetic order of its Mo atoms is ferromagnetic (quoted by Gardner et al., arXiv:0906.3661, 2009).", "A real order can be non-collinear, or repeat over a longer distance than any of the few arrangements that are calculated."], "ground_state": {"method": "r²SCAN+U", "program": "our DFT code", "energy_above_hull_meV_per_atom": 0}, "notes_on_the_results": {"notes": ["By their coarse meshes of k-points, the list's energies can be several meV off.", "The crystal's relaxation began in space group Fd-3m with 22 atoms in the primitive cell, and didn't keep that symmetry.", "This is the lowest state found from nine collinear starts. The list's distances and energies, per Mo, are from rougher runs with fewer k-points, on the structure relaxed from parallel spins. With the two compared states relaxed and with the full k-points, the best other state lies 13.8 meV per Mo higher. The gap depends on the magnetic order: on the k-points of the final runs in r²SCAN+U, an order with opposed spins at +13.8 meV per Mo has a gap about 0.3 eV wider than the given order's. The list leaves out further states, from +39 up.", "The electrons with a U may settle in several states, and this is the lowest that a search found in this cell. The orbitals with a U have less symmetry than the starting structure, and the atoms were free to follow. A run that starts from free atoms' orbitals, with high parallel spins, ends instead in a metal. That lies 14 meV per atom above the lowest state that a search of the orbitals finds, with both on a starting guess that a learned potential had relaxed and DFT hadn't."]}}